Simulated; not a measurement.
{"formula": "MgScInSe3", "space_group": "Cmcm", "property": "electric field gradients and quadrupole couplings", "method": {"name": "r²SCAN+rVV10", "program": "dft", "known_error": "In our tests on 74 crystals, 83 quadrupole couplings of various elements lay typically 10% from the measured ones, and within 25% four times in five, though small ones can be far off."}, "notes": ["The gradients are for atoms at rest. Vzz is the tensor's principal value of largest size. A coupling is the size of eQVzz/h, for the isotope's tabulated quadrupole moment Q (Stone, IAEA, INDC(NDS)-0833, 2021). A site's number counts its element's sites in the structure's order.", "Spin–orbit coupling is left out, which can move the gradients at and beside In. In our tests it moved some heavy elements' by next to nothing, and Bi's in Bi₂Se₃ by over half.", "The remaining notes are on the crystal's structure and ground state.", "The gap in r²SCAN+rVV10 is typically 20 to 30% too narrow, by our tests."], "values": {"sites": {"Mg": {"Vzz_1e21_V_per_m2": -2.0, "asymmetry": 0.05, "isotope": "25Mg", "quadrupole_coupling_size_MHz": 9.63, "highest_NQR_line_MHz": 2.89}, "Sc": {"Vzz_1e21_V_per_m2": 2.9, "asymmetry": 0.09, "isotope": "45Sc", "quadrupole_coupling_size_MHz": 15.4, "highest_NQR_line_MHz": 3.31}, "In": {"Vzz_1e21_V_per_m2": -2.99, "asymmetry": 0.07, "Vzz_axis": "along b", "isotope": "115In", "quadrupole_coupling_size_MHz": 55.8, "highest_NQR_line_MHz": 9.3}, "Se1": {"Vzz_1e21_V_per_m2": 4.07, "asymmetry": 0.01}, "Se2": {"Vzz_1e21_V_per_m2": 5.78, "asymmetry": 0.14}}}, "structure": {"cell": {"a": 3.976, "b": 14.07, "c": 10.721}, "sites": [["Mg", "4c", 0, 0.4353, 0.25], ["Sc", "4a", 0, 0, 0], ["In", "4c", 0, 0.7221, 0.25], ["Se", "4c", 0, 0.0531, 0.25], ["Se", "8f", 0, 0.369, 0.0343]], "relaxed_in": "r²SCAN+rVV10", "starting_structure": "a calculated one from the Open Quantum Materials Database"}, "ground_state": {"method": "r²SCAN+rVV10", "program": "dft", "energy_above_hull_meV_per_atom": 120, "magnetic_order": "none"}, "notes_on_the_results": {"notes": ["By Löwdin's projections, In's p orbital along the axis of Vzz holds 0.39 electrons, and the two across it 0.32 each on average. These counts move charge from anions to cations, so they compare only between sites with like neighbours, and to about 0.03 electron. In our tests an imbalance of under 0.2 electron followed the gradient poorly."]}, "run_times": {"this_property": ["r²SCAN+rVV10 single point with electric field gradients (12 atoms, 144 k-points): 27 s on 4 vCPUs (AMD EPYC).", "r²SCAN+rVV10 single point (12 atoms, 144 k-points): 33 s on 4 vCPUs (AMD EPYC).", "Together these used 4.0 vCPU-minutes."]}}